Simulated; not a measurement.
{"formula": "Ba6AuAs2", "space_group": "C2/m", "property": "one free layer's structure and bands, and the energy to peel it off the crystal", "method": {"name": "r²SCAN+rVV10", "program": "dft", "known_error": "In our tests its exfoliation energies lay within the wide scatter of measurements for three crystals and 35% under the one measurement for a fourth, and of gapless layers only graphene has been compared, whose work function it put 0.3 eV too low."}, "notes": ["The layer's values leave out spin–orbit coupling.", "The layer was relaxed with about 14 Å of vacuum between its images, keeping its symmetry, and wasn't tested for distortions or unstable vibrations. Its cell is converged to about 0.3% by its stress, with any steps made between relaxations in fixed cells.", "The space group and the ground state are the bulk crystal's, as are the sizes of the errors in the later notes, though their warnings about the method hold for the layer too.", "The remaining notes are on the crystal's structure and ground state.", "r²SCAN+rVV10 can give a metal moments that are too large, or that the real one lacks, and can choose the wrong order."], "caution": "Some of these results are doubtful; see the notes after them.", "values": {"exfoliation_energy_meV_per_Å2": 33.8, "exfoliation_energy_meV_per_atom": 220, "layer_band_gap_eV": 0.0, "layer_states_at_fermi_level_per_eV_per_atom": 1.12, "layer_work_function_eV": 2.69, "layer_magnetic_order": null, "layer_thickness_between_outermost_nuclei_Å": 3.56, "layer_strain_when_freed_percent": {"least": -0.2, "greatest": 1.7}, "layer_spacing_in_the_crystal_Å": 7.62, "shortest_contact_between_layers_Å": 4.72}, "structure": {"free_layer": {"layer_group_in_its_standard_setting": "c2/m11", "cell": {"a": 4.732, "b": 12.745, "gamma": 100.7}, "columns": ["element", "x", "y", "height_Å"], "atoms": [["Ba", 0.2264, 0.4528, -1.782], ["Ba", 0.5561, 0.1121, -1.694], ["Ba", 0.8856, 0.7711, -1.624], ["Ba", 0.1144, 0.2289, 1.624], ["Ba", 0.4439, 0.8879, 1.694], ["Ba", 0.7736, 0.5472, 1.782], ["Au", 0.0, 0.0, 0.0], ["As", 0.6701, 0.3401, -0.145], ["As", 0.3299, 0.6599, 0.145]], "relaxed_in": "r²SCAN+rVV10"}, "bulk_crystal": {"cell": {"a": 20.62, "b": 4.743, "c": 9.327, "beta": 102.48}, "sites": [["Ba", "4i", 0.1618, 0, 0.0987], ["Ba", "4i", 0.1733, 0, 0.5785], ["Ba", "4i", 0.4946, 0, 0.7502], ["Au", "2a", 0, 0, 0], ["As", "4i", 0.3357, 0, 0.662]], "relaxed_in": "r²SCAN+rVV10", "starting_structure": "a calculated one from the Alexandria database"}}, "ground_state": {"method": "r²SCAN+rVV10", "program": "dft", "energy_above_hull_meV_per_atom": 69, "magnetic_order": "antiferromagnetic"}, "notes_on_the_results": {"notes": ["Those differ slightly, which adds to the error of any difference between the runs, and can by itself fail a check.", "The crystal's moments died in the free layer, and its values are without them. But its runs passed through a lower state on the way, so it may well be magnetic, and no order is given.", "The shortest contact between the crystal's layers is Ba–Ba, which may be partly a chemical bond, unlike those in the van der Waals crystals of our tests."]}, "run_times": {"this_property": ["r²SCAN+rVV10 single point, 16 runs (18 atoms, 324 k-points, spin-polarised): 2.5 to 5.2 min each on 16 vCPUs (AMD EPYC), summing to 59 min.", "r²SCAN+rVV10 single point, with its SCF unconverged (18 atoms, 36 k-points, spin-polarised, cell with vacuum): 14 min on 16 vCPUs (AMD EPYC).", "r²SCAN+rVV10 single point (18 atoms, 36 k-points, spin-polarised, cell with vacuum): 14 min on 32 vCPUs (Intel Xeon).", "r²SCAN+rVV10 single point (9 atoms, 60 k-points, cell with vacuum): 63 s on 16 vCPUs (AMD EPYC).", "r²SCAN+rVV10 relaxation in a fixed cell, with its SCF unconverged, 2 runs (18 atoms, 36 k-points, spin-polarised, cell with vacuum, 1 step): 21 to 28 min each on 16 vCPUs (AMD EPYC).", "r²SCAN+rVV10 relaxation in a fixed cell, 2 runs (18 atoms, 36 k-points, spin-polarised, cell with vacuum): 18 min (4 steps) and 34 min (6 steps) on 32 vCPUs (AMD EPYC).", "r²SCAN+rVV10 relaxation in a fixed cell, 3 runs (18 atoms, 36 k-points, spin-polarised, cell with vacuum): from 9.3 min (4 steps) to 54 min (5 steps) on 16 vCPUs (AMD EPYC), summing to 74 min.", "r²SCAN+rVV10 single point with band energies (9 atoms, 60 k-points, bands at 98 k-points, cell with vacuum): 83 s on 16 vCPUs (AMD EPYC).", "Together these used 88 vCPU-hours."]}}